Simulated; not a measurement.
{"formula": "SrPdIn4", "space_group": "Cmcm", "property": "dilute substitutional solute", "of": {"solute": "V"}, "method": {"name": "r²SCAN supercell, relaxed in a fixed cell and corrected for its strain", "program": "dft", "known_error": "In pure non-magnetic metals, plain r²SCAN missed 22 measured heats of solution by 0.13 eV on average and up to 0.5, 32 changes of volume by 0.6 Å³ and up to 3.8, with transition metals' the worst, and 18 bindings with a vacancy by 0.07 eV and up to 0.2, and all three heats at saturation were 0.3 to 0.7 eV too high; no compound was checked."}, "notes": ["One atom of V took the place of one of Pd or In or Sr in a supercell of 48 atoms that repeats every 11.0 Å, and the atoms were relaxed in the fixed cell. Each of five unlike sites was calculated.", "An element's sites are numbered in the order in which the structure lists them."], "values": {"replaces": "Pd", "heat_of_solution_from_its_element_eV": 1.09, "chemical_potential_of_the_replaced_atom_for_that_heat_from_its_element_eV": -1.14, "heat_of_solution_at_saturation_eV": 1.09, "change_of_volume_Å3_per_solute_atom": 8.0, "solute_moment_μB": 2.6}, "structure": {"cell": {"a": 4.583, "b": 17.196, "c": 7.516}, "sites": [["Sr", "4c", 0, 0.3766, 0.25], ["Pd", "4c", 0, 0.7251, 0.25], ["In", "4a", 0, 0, 0], ["In", "4c", 0, 0.5697, 0.25], ["In", "8f", 0, 0.1851, 0.0511]], "relaxed_in": "r²SCAN", "starting_structure": "a calculated one from the Materials Project"}, "ground_state": {"method": "r²SCAN", "program": "dft", "energy_above_hull_meV_per_atom": 2, "magnetic_order": "none"}, "notes_on_the_results": {"notes": ["Its heat of solution on Pd is 1.09 eV, counted from bcc V (space group Im-3m). That is for the growth of the host that favours the solute most, with a chemical potential, counted from the element at 0 K, of −1.14 eV for Pd, in equilibrium with solid Pd₂In₃ from the Materials Project and solid Pd₃In₇ from the Materials Project. The heat would be 1.25 eV on In1, 1.29 eV on In2, 1.46 eV on In3 and 1.81 eV on Sr, in the growth that favours each. None of the compounds of V that were calculated would form first in that growth, so the heat at saturation is the same. The higher the heat at saturation, the less dissolves.", "With the V on Pd, relaxing moves the nearest atoms: 7 In by 0.04 Å outwards on average. The V ends 0.06 Å off the site, and as nearest neighbours has 7 In at 2.75 to 2.87 Å. By the cell's stress and the host's bulk modulus, each atom of V would swell the crystal by 8.0 Å³, or 33% of a mean atom's volume. The V has a moment of 2.65 μB. A real solute's may fluctuate or be screened, which this calculation can't show, and its size and heat depend on it. The cell has a net moment of 3.49 μB, along the solute's.", "On In1 the V would change the volume by −8.0 Å³, has a moment of 2.98 μB, and has 8 In at 3.04 to 3.60 Å and 4 Sr at 3.66 Å. On In2 it would change the volume by −7.1 Å³, has a moment of 2.67 μB, and has 1 Pd at 2.64 Å and 4 In at 3.06 Å. On In3 it would change the volume by −4.5 Å³, has a moment of 2.60 μB, and has 3 Pd at 2.70 to 2.84 Å and 6 In at 2.92 to 3.24 Å. On Sr it would change the volume by −10.9 Å³, ends 0.89 Å off the site, has a moment of 2.89 μB, and has 5 In at 2.94 to 3.03 Å and 1 Pd at 3.17 Å.", "No site between the atoms was calculated. Each cell was relaxed again after the V had been pushed 0.3 Å off its place, so that no symmetry could hold it. That gained no more than 0.02 eV. A lower form may still have been missed. Zero-point motion and the entropy of vibrations are left out."]}, "run_times": {"this_property": ["Choice of a supercell: 3 s on 16 vCPUs (AMD EPYC).", "r²SCAN single point (12 atoms, 560 k-points): 5.7 min on 4 vCPUs (AMD EPYC).", "r²SCAN single point, 12 runs: from 41 s (12 atoms, 560 k-points) to 23 min (48 atoms, 140 k-points, spin-polarised) on 16 vCPUs, summing to 73 min.", "r²SCAN relaxation in a fixed cell, 20 runs (48 atoms, 18 k-points): from 30 s (4 steps) to 7.1 min (spin-polarised, 6 steps) on 16 vCPUs, summing to 42 min.", "Together these used 31 vCPU-hours.", "Its runs, timed or not, include those on the perfect crystal, but not any shared ones behind its elements' energies and its competing phases."]}}